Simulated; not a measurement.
{"formula": "CaCo2Si4O12", "space_group": "C2", "property": "effective masses", "method": {"name": "r²SCAN+U without spin–orbit coupling or phonons, as the bare bands' conductivity masses, averaged over each edge's carriers at 300 K", "program": "The DFT code and BoltzTraP2 26.3.1"}, "notes": ["A carrier's mass is the harmonic mean over directions.", "The distance to the next band is the least at one k-point, among the states within 0.1 eV of the edge.", "A density-of-states mass is that of one band with both spins which would hold as many carriers.", "The moments are held in their order, which a real crystal may have lost at 300 K. Another order, even of nearly the same energy, can halve or double a heavy mass.", "Values are capped at 50 mₑ. A heavier mass is only rough, and the interpolation's noise can make it far too light.", "These masses can depend strongly on the U, and with the same U two codes differed by a quarter in one of our tests. Real carriers in such a crystal may hop as small polarons, which are left out.", "Coordinates of k are in the reciprocal axes of the conventional cell.", "The remaining notes are on the crystal's structure and ground state.", "In our tests on oxides, the gap in r²SCAN with a U missed measured ones by 0.5 eV on average, and was about as often too wide as too narrow.", "r²SCAN+U can choose the wrong magnetic order, or give one to a crystal that really has none."], "caution": "Some of these results are doubtful; see the notes after them.", "structure": {"cell": {"a": 9.598, "b": 8.795, "c": 5.267, "beta": 107.02}, "sites": [["Ca", "2a", 0, -0.0012, 0], ["Co", "2a", 0, 0.4107, 0], ["Co", "2b", 0, 0.2102, 0.5], ["Si", "4c", 0.2087, 0.7095, 0.0182], ["Si", "4c", 0.2093, 0.889, 0.5254], ["O", "4c", 0.1135, 0.2172, 0.889], ["O", "4c", 0.1139, 0.3726, 0.3773], ["O", "4c", 0.1345, 0.0532, 0.4419], ["O", "4c", 0.1447, 0.8175, 0.7546], ["O", "4c", 0.15, 0.5402, 0.9626], ["O", "4c", 0.1495, 0.7948, 0.2434]], "relaxed_in": "r²SCAN+U (U = 2.3 eV on Co)", "starting_structure": "a calculated one from the Alexandria database"}, "values": {"electron_mass_mₑ": 18, "electron_masses_by_direction_mₑ": {"at 8° from c": 15, "along b": 20, "at 8° from the normal to the bc plane": 20}, "electron_density_of_states_mass_mₑ": 6.2, "effective_density_of_conduction_states_at_300_K_per_cm3": 3.9e+20, "conduction_bottom_at": "zone-boundary point k = (1, 0, −0.5)", "distance_to_the_next_conduction_band_of_its_spin_eV": 0.18, "distance_to_the_conduction_bottom_of_the_other_spin_eV": 0.38, "hole_mass_mₑ": 2.9, "hole_masses_by_direction_mₑ": {"along a": 1.9, "along b": 2.1, "normal to the ab plane": "over 50"}, "hole_density_of_states_mass_mₑ": 3.3, "effective_density_of_valence_states_at_300_K_per_cm3": 1.5e+20, "valence_top_at": "zone-boundary point k = (1, 0, −0.5)", "distance_to_the_next_valence_band_of_its_spin_eV": 0.23, "distance_to_the_valence_top_of_the_other_spin_eV": 0.1}, "ground_state": {"method": "r²SCAN+U", "program": "dft", "energy_above_hull_meV_per_atom": 73, "magnetic_order": "ferrimagnetic", "kind_of_order_is_decided_in_this_method": false}, "notes_on_the_results": {"notes": ["Holes, whose edge lies at the zone-boundary point k = (1, 0, −0.5): 1.87 mₑ along a, 2.12 along b and 87 normal to the ab plane, with a harmonic mean of 2.94. Their density-of-states mass, that of one band with both spins which would hold as many carriers as all their valleys do, is 3.30 mₑ. At the edge's own wavevector, the next band of its spin lies 0.41 eV lower. Among the states within 0.1 eV of the edge, that vertical distance falls to about 0.23 eV. The other spin's edge lies about 0.10 eV lower.", "The gap of these bands, 1.48 eV, is well under HSE06's, 2.84, but HSE06 can overstate the gaps of such compounds, so either may be the nearer."], "on_the_method": {"known_error": "We have no test on magnets or on bands as narrow as its electrons', whose masses depend strongly on the functional and the U, and whose real carriers often hop as small polarons."}}, "run_times": {"this_property": ["r²SCAN+U single point with band energies, 5 runs (19 atoms, 175 k-points, spin-polarised): from 28 s (bands at 84 k-points) to 64 s (bands at 320 k-points) on 16 vCPUs (AMD EPYC), summing to 4.1 min.", "BoltzTraP2, band interpolation and Boltzmann transport (19 atoms, 10 bands, 440 irreducible k-points): 11 s on 4 vCPUs (AMD EPYC).", "Together these used 66 vCPU-minutes."]}}